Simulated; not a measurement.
{"formula": "AgHg2AlS4", "space_group": "I-42m", "property": "Raman spectrum", "method": {"name": "harmonic modes at Γ, from force constants, Born charges and Raman tensors by perturbation theory in r²SCAN, with Placzek's formula for a powder's areas at 532 nm and 300 K, off resonance", "program": "The DFT code, with our own scripts for the modes, their symmetries and their areas", "known_error": "In our tests on 40 insulators, half of 110 measured Raman lines were met within 1.4%, and nine in ten within 7%; the line of largest area was the one that is measured strongest in 8 of 10 crystals (whose spectra we took from memory), and no efficiency was set against a measured one."}, "notes": ["Strongest means of largest area. Widths aren't calculated, and a narrow line may stand taller.", "Only a few kinds of bond are examined in naming a mode's motion, so it may also stretch others.", "Stability away from Γ wasn't calculated.", "The values leave out spin–orbit coupling.", "The remaining notes are on the crystal's structure and ground state.", "r²SCAN puts Cu's and Ag's filled d levels too high, so such a compound's gap is typically 0.6 to 1.1 eV too narrow, and can close."], "caution": "Some of these results are doubtful; see the notes after them.", "values": {"lines_allowed_by_symmetry": 14, "strongest_line_cm-1": 130, "strongest_line_percent_of_area": 34, "strongest_line_efficiency_1e-9_per_cm_per_sr": 3000, "total_efficiency_1e-9_per_cm_per_sr": 9100, "lines": [{"frequency_cm-1": 25, "symmetry": "E", "area_percent_of_strongest": null, "kinetic_energy_and_motion": "Ag 49%, Hg 37%"}, {"frequency_cm-1": 26, "symmetry": "B1", "area_percent_of_strongest": null, "kinetic_energy_and_motion": "Hg 96%"}, {"frequency_cm-1": 56, "symmetry": "E", "area_percent_of_strongest": 61, "kinetic_energy_and_motion": "Hg 82%"}, {"frequency_cm-1": 58, "symmetry": "B2", "area_percent_of_strongest": 14, "kinetic_energy_and_motion": "Ag 80%"}, {"frequency_cm-1": 130, "symmetry": "E", "area_percent_of_strongest": 100, "kinetic_energy_and_motion": "S 45%, Ag 28%, Al 15%; shifts AlS₄ groups"}, {"frequency_cm-1": 150, "symmetry": "B2", "area_percent_of_strongest": 19, "kinetic_energy_and_motion": "S 59%, Hg 28%; shifts AlS₄ groups"}, {"frequency_cm-1": 225, "symmetry": "B2", "area_percent_of_strongest": 3, "kinetic_energy_and_motion": "S 76%, Al 19%; bends AlS₄ groups"}, {"frequency_cm-1": 233, "symmetry": "E", "area_percent_of_strongest": 6, "kinetic_energy_and_motion": "S 91%; turns AlS₄ groups"}, {"frequency_cm-1": 247, "symmetry": "A1", "area_percent_of_strongest": 89, "kinetic_energy_and_motion": "S 100%; bends AlS₄ groups"}, {"frequency_cm-1": 256, "symmetry": "E", "area_percent_of_strongest": 1, "kinetic_energy_and_motion": "S 83%; bends AlS₄ groups"}, {"frequency_cm-1": 289, "symmetry": "B1", "area_percent_of_strongest": "<1", "kinetic_energy_and_motion": "S 96%; bends AlS₄ groups"}, {"frequency_cm-1": 343, "symmetry": "A1", "area_percent_of_strongest": "<1", "kinetic_energy_and_motion": "S 100%; stretches Al–S symmetrically"}, {"frequency_cm-1": 405, "symmetry": "B2", "area_percent_of_strongest": 1, "kinetic_energy_and_motion": "Al 59%, S 41%; stretches Al–S antisymmetrically"}, {"frequency_cm-1": 423, "symmetry": "E", "area_percent_of_strongest": 3, "kinetic_energy_and_motion": "Al 60%, S 40%; stretches Al–S antisymmetrically"}], "optical_modes_by_where_symmetry_allows_them": {"Raman": "2A1 + 2B1", "Raman and infrared": "4B2 + 6E", "neither Raman nor infrared": "A2"}, "mean_electronic_permittivity": 6.97}, "structure": {"cell": {"a": 5.837, "c": 11.056}, "sites": [["Ag", "2a", 0, 0, 0], ["Hg", "4d", 0, 0.5, 0.25], ["Al", "2b", 0, 0, 0.5], ["S", "8i", 0.2283, 0.2283, 0.3865]], "relaxed_in": "r²SCAN", "starting_structure": "a calculated one, made by putting other elements into a structure from the Materials Project or the Crystallography Open Database and relaxing it with the learned potential PET-OMat"}, "ground_state": {"method": "r²SCAN", "program": "dft", "energy_above_hull_meV_per_atom": 22, "magnetic_order": "none"}, "notes_on_the_results": {"notes": ["Its lines under 50 cm⁻¹ aren't counted among the strongest, in the shares or in the efficiencies. They lie close to the laser's own line, and their areas go nearly as the inverse square of an unsure frequency. As calculated, and in percent of the strongest line above 50 cm⁻¹, those areas are 41 at 25 and 5 at 26 cm⁻¹.", "The line at 247 cm⁻¹ is 89% as strong as the strongest, so a small error could make them change places.", "With a least direct gap of only 0.91 eV in r²SCAN, the Raman strengths are rough, and in our test a gap of 1.2 eV gave ZnO the wrong strongest line. They grow fast as a gap narrows, so any error in the gap shows in them, and a laser of 2.33 eV that is near the real gap, or above it, gives other strengths, by resonance.", "Polar modes are given at their transverse frequencies, with only the Raman area that is scattered within about 15 cm⁻¹ of those. Their longitudinal and oblique waves scatter at other frequencies, up to 446 cm⁻¹, and are left out of the lines, the total and the shares."]}, "run_times": {"this_property": ["r²SCAN DFPT Γ-point phonons, permittivity and Born charges with their ground state (8 atoms, 147 k-points, 8×8×8 k-mesh for the density and further k-points of its own for the field's response): 38 s on 16 vCPUs (AMD EPYC).", "r²SCAN DFPT Γ-point phonons with their ground state (8 atoms, 432 k-points): 45 s on 16 vCPUs (AMD EPYC).", "r²SCAN DFPT Raman tensors and χ⁽²⁾ with their ground state (8 atoms, 4×4×4 k-mesh, 9×9×9 k-mesh for the density and further k-points of its own for the field's response): 3.4 min on 16 vCPUs (AMD EPYC).", "Together these used 77 vCPU-minutes."]}}